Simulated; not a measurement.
{"layers_of": "O", "formula": "O", "series": "Only the coverage changes.", "face": "Ir(111)", "about": "Part of a network of reactions for the thermal atomic layer deposition of Ir on itself. The slab was cut from the crystal at rev-vdW-DF2's lattice (a = 3.859 Å), and is 11.1 Å thick, with its lowest 67% of atoms held. In rev-vdW-DF2's tests of this slab with Cl, CO and an adatom, a finer k-mesh than the energies' moved an energy of adsorption by up to 0.02 eV (1.0%), a wider cell (where the site was the same) by 0.05 eV (2.3%), and more held layers by 0.06 eV (2.9%), where the percentages are of those energies' mean size.", "method": "Plane-wave PAW DFT in our DFT code. rev-vdW-DF2 made the structures and vibrations, from starts that learned potentials proposed, and r²SCAN+rVV10, optB88-vdW and RPBE are single points on those structures. optB88-vdW is close kin to rev-vdW-DF2, so their agreement shows little. RPBE has no dispersion, so it binds large fragments too weakly, to the slab and to each other. A star marks what is adsorbed. Energies are electronic, with no zero-point energy unless they say so. PET-MAD ran with D3 dispersion. The slab is Ir96, with its lowest 64 atoms held, in a cell of 1.03 nm² by 27.5 Å, with a dipole correction. Its k-mesh is 2×2 shifted for structures and 3×3 shifted for energies, which are extrapolated from a Gaussian smearing of 0.2 eV. Each energy had a search for lower electronic states. rev-vdW-DF2's also tested for a magnet, and the other methods have spin only where it found one. Each layer is the lowest that was found with every copy whole and touching the slab, and with no atom of the slab over about 1.8 Å from its site. It has to repeat with the cell, so an order that doesn't fit is missed. Copies may not come within bonding distance, of about 1.25 single bonds, except by metal, Si or B atoms, or as bare P. Nothing here tests a layer against breaking up, or against a compound of the film.", "known_errors": ["Against 9 binding energies of H, O and small molecules on Ru, Rh and Ir, derived from measurements, the mean absolute error was 0.33 eV (29% of the mean size) in rev-vdW-DF2, 0.49 (43%) in r²SCAN+rVV10, 0.33 (29%) in optB88-vdW and 0.29 (25%) in RPBE. In rev-vdW-DF2, all of them were too strong. RPBE's error is mostly that of NH₃ and two alkanes, which it binds too weakly or not at all. In rev-vdW-DF2, 7 differences between them of over 0.2 eV (0.61 on average) were 25% off, and 100% had the right sign. So rev-vdW-DF2 missed our pass mark (0.2 eV and 25%, with differences under 50% off and 85% right in sign). Trends between faces are barely tested. No measured case had a halogen, a precursor or a large ligand, or was on Mo or a compound.", "Against the 7 densest layers seen in vacuum on Ru and Rh, the mean absolute error was 0.10 of a layer (17% of the mean size) in rev-vdW-DF2, 0.14 (23%) in r²SCAN+rVV10, 0.10 (17%) in optB88-vdW and 0.08 (14%) in RPBE. Ours end where one more molecule binds by under 30 kT, partly at assumed temperatures, and Cl's and Br's were 56% and 31% too dense in rev-vdW-DF2, though slow sticking may limit the measured ones. Against 2 measured falls of binding with coverage on Ru, the mean absolute error was 0.18 eV (41% of the mean size) in rev-vdW-DF2, 0.15 (34%) in r²SCAN+rVV10, 0.18 (40%) in optB88-vdW and 0.07 (16%) in RPBE. So rev-vdW-DF2 met our pass mark (20% in the layers, and 0.2 eV and 50% in the falls). No measured case was of a large ligand, or on Mo or a compound.", "For 42 random fragments and faces, a search twice as long from another seed differed by 0.010 eV a copy on average over 216 counts (4% of their mean change with coverage), and 0.24 at worst, where no atom of the slab had moved by over 0.8 Å. Where one had, it was 0.037 eV a copy on average over 69 counts (11% of their mean change with coverage), and 0.23 at worst.", "In 54 random cases with no spin in the narrower cells, VASP's r²SCAN+rVV10 gave the changes in a copy's mean energy with coverage within 0.011 eV of this program's on average (2.4% of their mean size), and 0.05 eV at worst."], "search": "At each count the learned potential PET-MAD began 64 to 80 relaxations, of ordered and random arrangements and of changes to the lowest. Another learned potential also ranked the lowest, with short anneals. DFT relaxed up to 4 of each count, and a lower one may exist.", "reaction": "½ O2(g) → O*", "how_to_read": "A further copy's energy is the mean for those added since the row before. Structures have z from the clean slab's highest atom. Only the last listed copy vibrates, with everything else still, and it needn't be a typical one.", "clean_face_in_rev-vdW-DF2": {"sides_Å": [[10.91, 0.0], [-5.46, 9.45]], "repeats_of_its_smallest_cell": 16, "work_function_eV": 5.75, "highest_atoms_Å": "Ir 0.00 0.00 -2.18; Ir -1.36 2.36 -2.18; Ir -2.72 4.72 -2.18; Ir -4.09 7.09 -2.18; Ir 2.73 0.00 -2.18; Ir 1.37 2.36 -2.18; Ir 0.00 4.72 -2.18; Ir -1.36 7.09 -2.18; Ir 5.46 0.00 -2.18; Ir 4.10 2.36 -2.18; Ir 2.73 4.72 -2.18; Ir 1.37 7.09 -2.18; Ir 8.19 0.00 -2.18; Ir 6.83 2.36 -2.18; Ir 5.46 4.72 -2.18; Ir 4.10 7.09 -2.18; Ir 0.01 1.57 0.00; Ir -1.35 3.93 0.00; Ir -2.72 6.29 0.00; Ir -4.08 8.66 0.00; Ir 2.74 1.57 0.00; Ir 1.38 3.93 0.00; Ir 0.01 6.29 0.00; Ir -1.35 8.66 0.00; Ir 5.47 1.57 0.00; Ir 4.11 3.93 0.00; Ir 2.74 6.29 0.00; Ir 1.38 8.66 0.00; Ir 8.20 1.57 0.00; Ir 6.83 3.93 0.00; Ir 5.47 6.29 0.00; Ir 4.11 8.66 0.00"}, "layers": [{"copies": 1, "per_nm²": 1.0, "each_further_copy_eV": {"rev-vdW-DF2": -1.98, "r²SCAN+rVV10": -2.06, "optB88-vdW": -1.99, "RPBE": -1.52, "range": "0.54 eV, 29% of their mean size (0.08 eV without RPBE)", "signs": "agree"}, "in_rev-vdW-DF2": {"copies_by_their_bonds": {"O to 3 Ir": 1}, "bonds_to_the_slab_Å": {"O–Ir": "2.04 to 2.05"}, "mean_bader_charge_e": -0.77, "work_function_eV": 5.81, "largest_move_of_a_slab_atom_Å": 0.09, "the_last_copy's_wavenumbers_cm-1": "342 345 492", "structure_Å": "O 2.74 7.87 1.33"}}, {"copies": 4, "per_nm²": 3.9, "each_further_copy_eV": {"rev-vdW-DF2": -1.88, "r²SCAN+rVV10": -1.95, "optB88-vdW": -1.89, "RPBE": -1.42, "range": "0.53 eV, 30% of their mean size (0.07 eV without RPBE)", "signs": "agree"}, "mean_of_all_copies_eV": {"rev-vdW-DF2": -1.91, "r²SCAN+rVV10": -1.98, "optB88-vdW": -1.91, "RPBE": -1.44}, "in_rev-vdW-DF2": {"copies_by_their_bonds": {"O to 3 Ir": 4}, "bonds_to_the_slab_Å": {"O–Ir": "2.05"}, "to_the_nearest_other_copy_Å": "4.73", "mean_bader_charge_e": -0.76, "work_function_eV": 6.01, "largest_move_of_a_slab_atom_Å": 0.07, "the_last_copy's_wavenumbers_cm-1": "345 349 497", "structure_Å": "O 4.08 5.49 1.35; O -2.74 7.86 1.35; O 6.81 0.77 1.35; O -0.01 3.13 1.35"}}, {"copies": 6, "per_nm²": 5.8, "each_further_copy_eV": {"rev-vdW-DF2": -1.67, "r²SCAN+rVV10": -1.78, "optB88-vdW": -1.67, "RPBE": -1.16, "range": "0.62 eV, 39% of their mean size (0.11 eV without RPBE)", "signs": "agree"}, "mean_of_all_copies_eV": {"rev-vdW-DF2": -1.83, "r²SCAN+rVV10": -1.91, "optB88-vdW": -1.83, "RPBE": -1.35}, "in_rev-vdW-DF2": {"copies_by_their_bonds": {"O to 3 Ir": 6}, "bonds_to_the_slab_Å": {"O–Ir": "2.00 to 2.08"}, "to_the_nearest_other_copy_Å": "2.81 to 2.82", "mean_bader_charge_e": -0.75, "work_function_eV": 6.13, "largest_move_of_a_slab_atom_Å": 0.16, "the_last_copy's_wavenumbers_cm-1": "381 401 481", "structure_Å": "O 8.24 3.07 1.35; O 4.06 0.85 1.36; O 1.41 5.44 1.36; O 5.42 7.95 1.36; O 6.87 5.53 1.35; O 0.07 7.91 1.30"}}, {"copies": 8, "per_nm²": 7.8, "each_further_copy_eV": {"rev-vdW-DF2": -1.57, "r²SCAN+rVV10": -1.67, "optB88-vdW": -1.56, "RPBE": -1.04, "range": "0.63 eV, 43% of their mean size (0.11 eV without RPBE)", "signs": "agree"}, "mean_of_all_copies_eV": {"rev-vdW-DF2": -1.76, "r²SCAN+rVV10": -1.85, "optB88-vdW": -1.77, "RPBE": -1.27}, "in_rev-vdW-DF2": {"copies_by_their_bonds": {"O to 3 Ir": 8}, "bonds_to_the_slab_Å": {"O–Ir": "2.01 to 2.06"}, "to_the_nearest_other_copy_Å": "2.73", "mean_bader_charge_e": -0.74, "work_function_eV": 6.22, "largest_move_of_a_slab_atom_Å": 0.15, "the_last_copy's_wavenumbers_cm-1": "368 422 501", "structure_Å": "O 8.21 3.15 1.34; O 9.57 0.79 1.34; O 4.11 0.79 1.34; O 1.39 5.51 1.34; O 2.75 3.15 1.34; O 5.48 7.88 1.34; O 6.84 5.51 1.34; O 0.02 7.88 1.34"}}, {"copies": 10, "per_nm²": 9.7, "each_further_copy_eV": {"rev-vdW-DF2": -1.02, "r²SCAN+rVV10": -1.15, "optB88-vdW": -1.0, "RPBE": -0.49, "range": "0.66 eV, 72% of their mean size (0.15 eV without RPBE)", "signs": "agree"}, "mean_of_all_copies_eV": {"rev-vdW-DF2": -1.61, "r²SCAN+rVV10": -1.71, "optB88-vdW": -1.61, "RPBE": -1.11}, "in_rev-vdW-DF2": {"copies_by_their_bonds": {"O to 3 Ir": 10}, "bonds_to_the_slab_Å": {"O–Ir": "2.01 to 2.05"}, "to_the_nearest_other_copy_Å": "2.68 to 2.78", "mean_bader_charge_e": -0.73, "work_function_eV": 6.36, "largest_move_of_a_slab_atom_Å": 0.14, "the_last_copy's_wavenumbers_cm-1": "387 427 497", "structure_Å": "O 5.53 7.94 1.36; O 8.26 3.22 1.37; O 2.68 3.09 1.35; O 4.03 0.76 1.34; O 1.30 5.48 1.33; O 9.65 0.82 1.36; O -0.05 7.82 1.35; O 4.07 5.49 1.37; O 6.92 5.54 1.36; O 6.80 0.76 1.37"}}, {"copies": 12, "per_nm²": 11.6, "each_further_copy_eV": {"rev-vdW-DF2": -0.71, "r²SCAN+rVV10": -0.84, "optB88-vdW": -0.68, "RPBE": -0.13, "range": "0.71 eV, 120% of their mean size (0.16 eV without RPBE)", "signs": "agree"}, "mean_of_all_copies_eV": {"rev-vdW-DF2": -1.46, "r²SCAN+rVV10": -1.57, "optB88-vdW": -1.46, "RPBE": -0.95}, "in_rev-vdW-DF2": {"copies_by_their_bonds": {"O to 3 Ir": 12}, "bonds_to_the_slab_Å": {"O–Ir": "2.02 to 2.04"}, "to_the_nearest_other_copy_Å": "2.64 to 2.72", "mean_bader_charge_e": -0.72, "work_function_eV": 6.48, "largest_move_of_a_slab_atom_Å": 0.13, "the_last_copy's_wavenumbers_cm-1": "384 438 491", "structure_Å": "O 9.57 0.83 1.35; O -2.71 7.92 1.35; O 1.39 5.55 1.35; O 5.48 3.19 1.35; O 2.70 7.84 1.35; O 6.80 5.47 1.35; O -0.03 3.11 1.35; O 4.07 0.75 1.35; O -1.34 5.50 1.35; O 2.75 3.14 1.35; O 6.85 0.77 1.35; O 5.49 7.86 1.35"}}, {"copies": 14, "per_nm²": 13.6, "each_further_copy_eV": {"rev-vdW-DF2": -0.39, "r²SCAN+rVV10": -0.57, "optB88-vdW": -0.35, "RPBE": 0.21, "range": "0.78 eV, 205% of their mean size (0.22 eV without RPBE)", "signs": "differ, but only by RPBE's"}, "mean_of_all_copies_eV": {"rev-vdW-DF2": -1.31, "r²SCAN+rVV10": -1.42, "optB88-vdW": -1.3, "RPBE": -0.79}, "in_rev-vdW-DF2": {"copies_by_their_bonds": {"O to 3 Ir": 14}, "bonds_to_the_slab_Å": {"O–Ir": "2.01 to 2.05"}, "to_the_nearest_other_copy_Å": "2.59 to 2.74", "mean_bader_charge_e": -0.71, "work_function_eV": 6.47, "largest_move_of_a_slab_atom_Å": 0.14, "the_last_copy's_wavenumbers_cm-1": "417 459 498", "structure_Å": "O 4.06 5.58 1.36; O 1.33 0.72 1.37; O 6.77 5.57 1.35; O -2.80 7.88 1.37; O 6.83 0.76 1.35; O 5.44 3.17 1.35; O -1.31 5.53 1.34; O 0.03 7.80 1.36; O 2.68 3.22 1.36; O 8.22 3.17 1.32; O 4.10 0.79 1.37; O 0.05 3.19 1.34; O 2.77 7.82 1.36; O 9.57 0.71 1.35"}}, {"copies": 16, "per_nm²": 15.5, "mean_of_all_copies_eV": {"rev-vdW-DF2": -1.16, "r²SCAN+rVV10": -1.26, "optB88-vdW": -1.17, "RPBE": -0.65}, "in_rev-vdW-DF2": {"copies_by_their_bonds": {"O to 3 Ir": 14, "O to 2 Ir": 2}, "bonds_to_the_slab_Å": {"O–Ir": "1.84 to 2.07"}, "to_the_nearest_other_copy_Å": "2.44 to 2.74", "mean_bader_charge_e": -0.71, "work_function_eV": 6.68, "largest_move_of_a_slab_atom_Å": 1.49, "the_last_copy_is_bonded": "O to 2 Ir", "the_last_copy's_wavenumbers_cm-1": "274 394 672", "structure_Å": "O 8.18 3.15 1.36; O 5.44 3.15 1.30; O 4.07 0.77 1.37; O 4.82 7.51 1.61; O 1.41 5.53 1.38; O 2.66 3.09 1.32; O 3.95 5.02 2.09; O 1.32 0.71 1.33; O -1.35 5.51 1.30; O -2.82 7.88 1.34; O 6.75 5.56 1.29; O 0.00 3.17 1.29; O 9.55 0.70 1.29; O -0.08 7.84 1.33; O 6.82 0.77 1.29; O 2.23 8.00 2.09"}}], "denser_layers": "With 18 copies DFT's relaxations left no such layer: one of the slab's atoms left its site (1 start). So the last row is where the search ended, and a real layer may saturate before or after it.", "whether_the_methods_agree_on_further_copies": {"margin_eV": 0.05, "on_each_member's_sign": {"agree": 6, "disagree": 1}, "on_each_pair's_order": {"agree": 21, "disagree": 0}}, "doubts": ["Some of these results are doubtful; see the notes after them."], "notes_on_the_results": {"doubts": ["With 16 in the cell, atoms of the slab move by up to 1.5 Å, which the listed structures don't show. So those energies include a lifting of atoms or a rebuilding of the face, which wasn't searched for itself. They can lie several eV a cell above the lowest, so no further copy's energy is listed between such a row and the next."]}, "run_times": ["a search for a fragment's layers with the learned potential PET-MAD (114 atoms): 1,346 s on 16 vCPUs (AMD EPYC).", "anneals by molecular dynamics, and relaxations with a learned potential, and not DFT, 9 runs (97 to 114 atoms): 87 to 142 s each on one shared H100.", "relaxations with a learned potential, and not DFT, 9 runs (97 to 114 atoms): 1 s each on one shared H100.", "rev-vdW-DF2 relaxation of a slab in our DFT code, 33 runs (96 to 114 atoms): 54 to 433 s each on 16 vCPUs (AMD EPYC, Intel Xeon).", "rev-vdW-DF2 single point on a slab in our DFT code, with a search for lower electronic states, 10 runs (96 to 112 atoms): 30 to 504 s each on 16 vCPUs (AMD EPYC).", "r²SCAN+rVV10 single point on a slab in our DFT code, with a search for lower electronic states, 9 runs (96 to 112 atoms): 191 to 392 s each on 16 vCPUs (AMD EPYC).", "optB88-vdW single point on a slab in our DFT code, with a search for lower electronic states, 9 runs (96 to 112 atoms): 52 to 108 s each on 16 vCPUs (AMD EPYC).", "RPBE single point on a slab in our DFT code, with a search for lower electronic states, 9 runs (96 to 112 atoms): 39 to 77 s each on 16 vCPUs (AMD EPYC).", "rev-vdW-DF2 force constants of an adsorbate by finite differences in our DFT code, 8 runs (97 to 112 atoms): 131 to 169 s each on 16 vCPUs (AMD EPYC)."]}